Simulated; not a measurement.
{"formula": "Au3Sn2Si", "space_group": "C2/c", "property": "Bader charges", "method": {"name": "r²SCAN, with Bader's analysis of the density", "program": "our DFT code", "known_error": "In our tests on over 100 crystals, our DFT code's and VASP's mean charges of an element differed by 0.01 e in the median, and by about 0.3 e at most, in perchlorates, where our DFT code's match a calculation with all the electrons."}, "notes": ["A Bader charge is not an oxidation state: in a salt it's usually smaller, and in an alloy it also counts how the atoms share the space.", "Our own script averages the atoms' charges, and gives any maximum of the density on a bond between two like atoms of a non-metal or metalloid to those atoms.", "Electrons between the atoms, as in an electride, count as an atom's unless the density has a maximum there.", "The values leave out spin–orbit coupling."], "structure": {"cell": {"a": 10.906, "b": 8.777, "c": 6.542, "beta": 118.98}, "sites": [["Au", "4e", 0, 0.1775, 0.25], ["Au", "8f", 0.1391, 0.3523, 0.0494], ["Sn", "8f", 0.1707, 0.0367, 0.0832], ["Si", "4e", 0, 0.4567, 0.25]], "relaxed_in": "r²SCAN", "starting_structure": "a calculated one from the Alexandria database"}, "values": {"mean_charges_e": {"Au": -0.77, "Sn": 0.7, "Si": 0.9}, "mean_basin_volumes_Å3": {"Au": 26.2, "Sn": 22.2, "Si": 14.0}}, "ground_state": {"method": "r²SCAN", "program": "our DFT code", "energy_above_hull_meV_per_atom": 84, "magnetic_order": "none"}, "run_times": {"this_property": ["Our DFT code, r²SCAN single point with Bader charges (12 atoms, 336 k-points): 19 s on 16 vCPUs (Intel Xeon)."]}}